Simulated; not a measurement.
{"formula": "SnGeVO6", "space_group": "P4_2nm", "property": "Bader charges", "method": {"name": "r²SCAN+U (U = 1 eV on V), with Bader's analysis of the density", "program": "our DFT code", "known_error": "In our tests on over 100 crystals, our DFT code's and VASP's mean charges of an element differed by 0.01 e in the median, and by about 0.3 e at most, in perchlorates, where our DFT code's match a calculation with all the electrons."}, "notes": ["A Bader charge is not an oxidation state: in a salt it's usually smaller, and in an alloy it also counts how the atoms share the space.", "Our own script averages the atoms' charges, and gives any maximum of the density on a bond between two like atoms of a non-metal or metalloid to those atoms.", "The values leave out spin–orbit coupling.", "The remaining notes are on the crystal's structure and ground state.", "r²SCAN+U can choose the wrong magnetic order, or give one to a crystal that really has none.", "A U can give moments to a compound with one d electron that really has none, as it does the metal SrVO₃, and VO₂, whose ions really pair."], "structure": {"cell": {"a": 4.534, "c": 9.077}, "sites": [["Sn", "2a", 0, 0, 0], ["Ge", "2a", 0, 0, 0.3342], ["V", "2a", 0, 0, 0.6663], ["O", "4c", 0.1835, 0.1835, 0.4981], ["O", "4c", 0.2012, 0.2012, 0.178], ["O", "4c", 0.2051, 0.2051, 0.8273]], "relaxed_in": "r²SCAN+U (U = 1 eV on V)", "starting_structure": "a calculated one from the Alexandria database"}, "values": {"mean_charges_e": {"Sn": 2.62, "Ge": 2.57, "V": 2.26, "O": -1.24}, "mean_basin_volumes_Å3": {"Sn": 9.6, "Ge": 6.2, "V": 6.9, "O": 11.8}}, "ground_state": {"method": "r²SCAN+U", "program": "our DFT code", "energy_above_hull_meV_per_atom": 23, "magnetic_order": "antiferromagnetic"}, "run_times": {"this_property": ["Our DFT code, r²SCAN+U single point with Bader charges (18 atoms, 192 k-points, spin-polarised): 36 s on 16 vCPUs (AMD EPYC)."]}}